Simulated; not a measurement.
{"formula": "CsYbTe4", "space_group": "P4/nbm", "property": "magnetic ground state among collinear orders", "method": {"name": "r²SCAN+rVV10", "program": "dft", "known_error": "On compounds of Ce, Yb and the actinides in our tests, it told rightly whether a magnet has a net moment or is an antiferromagnet in 29 of 41, and gave moments to 30 of 43 that have no magnetic order. Its competing phases and elements may have used any of our builds. Put on one zero, their energies agreed within 0.13 meV per atom in nine of ten, but about one magnetic run in fifty ended in another state."}, "notes": ["The moments are spins alone, and a site's is that within a sphere whose radius is about 0.4 of its atom's shortest bond.", "The values with spin–orbit coupling rest on a further run, with no atom moved and the spins started along c. All the others leave it out.", "r²SCAN binds trivalent Yb too weakly, by about 0.6 eV for each Yb atom beyond its usual error, and divalent YbCl₂ by 0.4, in our tests against measurement. It also puts Yb's filled 4f levels too high, which narrows the gap of a compound of divalent Yb or closes it.", "r²SCAN+rVV10 can give a metal moments that are too large, or that the real one lacks, and can choose the wrong order."], "caution": "Some of these results are doubtful; see the notes after them.", "values": {"magnetic_order": "antiferromagnetic", "kind_of_order_is_decided_in_this_method": true, "net_moment_μB_per_formula_unit": 0.0, "site_moments_μB": {"Yb": [0.42, -0.42]}, "with_spin_orbit": {"sizes_of_spin_moments_μB": {"Yb": 0.32}}, "without_it_on_the_same_k_points": {"sizes_of_spin_moments_μB": {"Yb": 0.41}}, "list_of_orders": [{"order": "the ground state's order (spins opposed in all of the Yb–Yb pairs at 4.78 Å, none at 6.76 Å and none at 9.62 Å)", "energy_meV_per_magnetic_atom": -7.7}, {"order": "spins opposed in all of the Yb–Yb pairs at 4.78 Å, none at 6.76 Å and all at 9.62 Å", "energy_meV_per_magnetic_atom": -7.7}, {"order": "spins opposed in half of the Yb–Yb pairs at 4.78 Å, half at 6.76 Å and none at 9.62 Å", "energy_meV_per_magnetic_atom": -4.4}, {"order": "spins opposed in half of the Yb–Yb pairs at 4.78 Å, all at 6.76 Å and all at 9.62 Å", "energy_meV_per_magnetic_atom": -4.3}, {"order": "parallel spins", "energy_meV_per_magnetic_atom": 0}]}, "structure": {"origin_choice": 2, "cell": {"a": 6.757, "c": 9.623}, "sites": [["Cs", "2a", 0.25, 0.25, 0], ["Yb", "2b", 0.25, 0.25, 0.5], ["Te", "8m", 0.104, 0.896, 0.3029]], "relaxed_in": "r²SCAN+rVV10", "starting_structure": "a guess, made by putting other elements into another crystal's structure, and relaxing or resizing it with learned potentials"}, "ground_state": {"method": "r²SCAN+rVV10", "program": "dft", "energy_above_hull_meV_per_atom": 0}, "notes_on_the_results": {"notes": ["By their coarse meshes of k-points, the list's energies can be several meV off.", "Spins are opposed in all of the Yb–Yb pairs at 4.78 Å and in none at 6.76 Å. The spins form alternating (100) layers, 3.4 Å apart.", "This is the lowest state found from 11 collinear starts. The list's distances and energies, per Yb, are from rougher runs with fewer k-points, on the structure relaxed from parallel spins. With the full k-points, and relaxed only where that promised a gain, this state lies 7.8 meV per Yb below parallel spins. Relaxing this order promised next to no gain, so its structure is the one to which the parallel start relaxed. The list leaves out further states, from −4.3 up.", "With an open 4f shell on Yb, the crystal may really have a gap: in our tests r²SCAN left none in NaYbS₂, to which HSE06 gave 2.2 eV."]}}